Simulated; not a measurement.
{"formula": "C13H19NO2", "space_group": "Cc", "property": "electric field gradients and quadrupole couplings", "method": {"name": "r²SCAN+rVV10", "program": "dft", "known_error": "In our tests on 74 crystals, 83 quadrupole couplings of various elements lay typically 10% from the measured ones, and within 25% four times in five, though small ones can be far off."}, "notes": ["The gradients are for atoms at rest. Vzz is the tensor's principal value of largest size. A coupling is the size of eQVzz/h, for the isotope's tabulated quadrupole moment Q (Stone, IAEA, INDC(NDS)-0833, 2021). A site's number counts its element's sites in the structure's order.", "Our tests had no ²H, and no ¹⁴N in a molecule. Where water or a CH₃, NH₃ or NH₄ group turns, a measured coupling is an average, and can be far smaller.", "The remaining notes are on the crystal's structure and ground state.", "In a crystal of molecules, the gap in r²SCAN+rVV10 was typically 35 to 45% narrower than by G₀W₀ in our tests."], "caution": "Some of these results are doubtful; see the notes after them.", "values": {"sites": {"C1": {"Vzz_1e21_V_per_m2": 3.02, "asymmetry": 0.1}, "C2": {"Vzz_1e21_V_per_m2": 2.31, "asymmetry": 0.19}, "C3": {"Vzz_1e21_V_per_m2": -3.5, "asymmetry": 0.15}, "C4": {"Vzz_1e21_V_per_m2": -0.41, "asymmetry": 0.72}, "C5": {"Vzz_1e21_V_per_m2": 1.97, "asymmetry": 0.31}, "C6": {"Vzz_1e21_V_per_m2": 2.35, "asymmetry": 0.36}, "C7": {"Vzz_1e21_V_per_m2": 3.08, "asymmetry": 0.11}, "C8": {"Vzz_1e21_V_per_m2": -0.189, "asymmetry": 0.87}, "C9": {"Vzz_1e21_V_per_m2": 3.7, "asymmetry": 0.11}, "C10": {"Vzz_1e21_V_per_m2": 1.99, "asymmetry": 0.49}, "C11": {"Vzz_1e21_V_per_m2": 1.95, "asymmetry": 0.33}, "C12": {"Vzz_1e21_V_per_m2": 2.37, "asymmetry": 0.17}, "C13": {"Vzz_1e21_V_per_m2": -0.58, "asymmetry": 0.44}, "H1": {"Vzz_1e21_V_per_m2": 2.7, "asymmetry": 0.06, "isotope": "2H", "quadrupole_coupling_size_MHz": 0.187, "highest_NQR_line_MHz": 0.143}, "H2": {"Vzz_1e21_V_per_m2": 2.39, "asymmetry": 0.21, "isotope": "2H", "quadrupole_coupling_size_MHz": 0.165, "highest_NQR_line_MHz": 0.133}, "H3": {"Vzz_1e21_V_per_m2": 2.75, "asymmetry": 0.06, "isotope": "2H", "quadrupole_coupling_size_MHz": 0.19, "highest_NQR_line_MHz": 0.145}, "H4": {"Vzz_1e21_V_per_m2": 2.9, "asymmetry": 0.07, "isotope": "2H", "quadrupole_coupling_size_MHz": 0.2, "highest_NQR_line_MHz": 0.153}, "H5": {"Vzz_1e21_V_per_m2": 2.77, "asymmetry": 0.01, "isotope": "2H", "quadrupole_coupling_size_MHz": 0.192, "highest_NQR_line_MHz": 0.144}, "H6": {"Vzz_1e21_V_per_m2": 2.51, "asymmetry": 0.06, "isotope": "2H", "quadrupole_coupling_size_MHz": 0.173, "highest_NQR_line_MHz": 0.133}, "H7": {"Vzz_1e21_V_per_m2": 2.7, "asymmetry": 0.14, "isotope": "2H", "quadrupole_coupling_size_MHz": 0.187, "highest_NQR_line_MHz": 0.147}, "H8": {"Vzz_1e21_V_per_m2": 2.6, "asymmetry": 0.07, "isotope": "2H", "quadrupole_coupling_size_MHz": 0.18, "highest_NQR_line_MHz": 0.138}, "H9": {"Vzz_1e21_V_per_m2": 2.56, "asymmetry": 0.05, "isotope": "2H", "quadrupole_coupling_size_MHz": 0.177, "highest_NQR_line_MHz": 0.135}, "H10": {"Vzz_1e21_V_per_m2": 2.6, "asymmetry": 0.06, "isotope": "2H", "quadrupole_coupling_size_MHz": 0.18, "highest_NQR_line_MHz": 0.138}, "H11": {"Vzz_1e21_V_per_m2": 2.91, "asymmetry": 0.06, "isotope": "2H", "quadrupole_coupling_size_MHz": 0.201, "highest_NQR_line_MHz": 0.154}, "H12": {"Vzz_1e21_V_per_m2": 2.93, "asymmetry": 0.07, "isotope": "2H", "quadrupole_coupling_size_MHz": 0.203, "highest_NQR_line_MHz": 0.156}, "H13": {"Vzz_1e21_V_per_m2": 2.61, "asymmetry": 0.02, "isotope": "2H", "quadrupole_coupling_size_MHz": 0.18, "highest_NQR_line_MHz": 0.136}, "H14": {"Vzz_1e21_V_per_m2": 2.66, "asymmetry": 0.02, "isotope": "2H", "quadrupole_coupling_size_MHz": 0.184, "highest_NQR_line_MHz": 0.139}, "H15": {"Vzz_1e21_V_per_m2": 2.7, "asymmetry": 0.06, "isotope": "2H", "quadrupole_coupling_size_MHz": 0.187, "highest_NQR_line_MHz": 0.143}, "H16": {"Vzz_1e21_V_per_m2": 2.71, "asymmetry": 0.02, "isotope": "2H", "quadrupole_coupling_size_MHz": 0.188, "highest_NQR_line_MHz": 0.142}, "H17": {"Vzz_1e21_V_per_m2": 2.53, "asymmetry": 0.05, "isotope": "2H", "quadrupole_coupling_size_MHz": 0.175, "highest_NQR_line_MHz": 0.133}, "H18": {"Vzz_1e21_V_per_m2": 2.7, "asymmetry": 0.02, "isotope": "2H", "quadrupole_coupling_size_MHz": 0.186, "highest_NQR_line_MHz": 0.141}, "H19": {"Vzz_1e21_V_per_m2": 2.72, "asymmetry": 0.05, "isotope": "2H", "quadrupole_coupling_size_MHz": 0.188, "highest_NQR_line_MHz": 0.143}, "O1": {"Vzz_1e21_V_per_m2": 15.5, "asymmetry": 0.99, "isotope": "17O", "quadrupole_coupling_size_MHz": 9.61, "highest_NQR_line_MHz": 2.55}, "O2": {"Vzz_1e21_V_per_m2": 14.6, "asymmetry": 0.61, "isotope": "17O", "quadrupole_coupling_size_MHz": 9.04, "highest_NQR_line_MHz": 2.55}, "N": {"Vzz_1e21_V_per_m2": -9.3, "asymmetry": 0.05, "Vzz_axis": "at 70° to its shortest bond (to C)", "isotope": "14N", "quadrupole_coupling_size_MHz": 4.6, "highest_NQR_line_MHz": 3.51}}}, "structure": {"cell": {"a": 5.898, "b": 16.799, "c": 11.359, "beta": 96.52}, "sites": [["C", "4a", 0, 0.0337, 0], ["C", "4a", 0.0189, 0.4059, 0.7916], ["C", "4a", 0.0258, 0.1004, 0.8135], ["C", "4a", 0.015, 0.3421, 0.8865], ["C", "4a", 0.1182, 0.0493, 0.9035], ["C", "4a", 0.1579, 0.4491, 0.6127], ["C", "4a", 0.1962, 0.3815, 0.4185], ["C", "4a", 0.257, 0.3227, 0.9405], ["C", "4a", 0.2653, 0.2596, 0.0366], ["C", "4a", 0.2873, 0.4319, 0.5093], ["C", "4a", 0.312, 0.3653, 0.3217], ["C", "4a", 0.3905, 0.3632, 0.7473], ["C", "4a", 0.3966, 0.2988, 0.8411], ["H", "4a", -0.0204, 0.4627, 0.5823], ["H", "4a", 0.0362, 0.295, 0.632], ["H", "4a", 0.0734, -0.0063, 0.0693], ["H", "4a", 0.0298, 0.3549, 0.4226], ["H", "4a", 0.0731, 0.2125, 0.3769], ["H", "4a", 0.0898, 0.4614, 0.8326], ["H", "4a", 0.0791, 0.1601, 0.6738], ["H", "4a", 0.1356, 0.2729, 0.0963], ["H", "4a", 0.2311, 0.5018, 0.6605], ["H", "4a", 0.224, 0.2007, -0.002], ["H", "4a", 0.2831, 0.0226, 0.8962], ["H", "4a", 0.236, 0.3269, 0.2514], ["H", "4a", 0.332, 0.3772, 0.9824], ["H", "4a", 0.328, 0.2432, 0.8009], ["H", "4a", 0.3465, 0.0808, 0.2502], ["H", "4a", 0.4112, 0.1369, 0.4544], ["H", "4a", 0.4714, 0.4178, 0.7864], ["H", "4a", 0.4341, 0.212, 0.3477], ["H", "4a", 0.4855, 0.3449, 0.6747], ["O", "4a", -0.012, 0.2408, 0.6003], ["O", "4a", 0.1458, 0.114, 0.7211], ["N", "4a", 0.1555, 0.3819, 0.6968]], "relaxed_in": "r²SCAN+rVV10", "starting_structure": "a measured one from the Crystallography Open Database"}, "ground_state": {"method": "r²SCAN+rVV10", "program": "dft", "energy_above_hull_meV_per_atom": 130, "magnetic_order": "none"}, "notes_on_the_results": {"notes": ["Among the atoms of N, Vzz lies along 2 different directions.", "By Löwdin's projections, N's p orbital along the axis of Vzz holds 1.60 electrons, and the two across it 1.14 each on average. These counts move charge from anions to cations, so they compare only between sites with like neighbours, and to about 0.03 electron. In our tests such counts followed large changes of a gradient, but not always those of about 10%.", "Where the asymmetry is near 1, Vzz's sign and axis say little."]}, "run_times": {"this_property": ["r²SCAN+rVV10 single point with electric field gradients (70 atoms, 81 k-points): 38 s on 16 vCPUs (AMD EPYC).", "r²SCAN+rVV10 single point (70 atoms, 81 k-points): 29 s on 16 vCPUs (AMD EPYC).", "Together these used 18 vCPU-minutes."]}}